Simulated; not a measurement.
{"formula": "CaNiO3", "space_group": "I4/mcm", "property": "optical response and colour of a metal", "method": {"name": "r²SCAN+U (U = 2.4 eV on Ni)", "program": "dft", "known_error": "In our tests on 21 metals, its reflectance near 633 nm missed the measured one by 4 percentage points in the median, but by 19 to 28 in copper, TiN and AuAl₂, and in an earlier test by 38 in VN."}, "notes": ["The spectrum is that of independent particles, without local fields or spin–orbit coupling. The free electrons' damping isn't calculated, but taken as 0.1 eV. The transitions between bands are smeared by 0.1 eV, and their lifetimes, which would smooth peaks and dips, are left out.", "A reflectance is a flat surface's at normal incidence, and the colour is that of its mirror reflection in daylight. They and ε are means over polarisations. The film is free-standing and has that mean ε, and the sunlight is AM1.5G. The sphere is far smaller than the wavelength, and a value for a range is a mean over photon energy.", "These are the figures of the magnetic order that is given, and can change much with that order. The plasma energy and colour can be far off if the moments are false.", "The lowest plasmon is taken as the first energy at which ε₁ rises through zero with an ε₂ under 2, or under 5 if that zero is sharp. The strongest peak of energy loss can lie far higher.", "The remaining notes are on the crystal's structure and ground state.", "r²SCAN+U can choose the wrong magnetic order, or give one to a crystal that really has none."], "caution": "The crystal's structure or ground state is in some doubt; see the notes after the results.", "values": {"unscreened_plasma_energy_of_free_electrons_eV": 3.04, "least_unscreened_plasma_energy_over_polarisations_eV": 2.85, "polarisation_of_plasmon_and_onset": "along c", "lowest_plasmon_eV": 3.92, "interband_onset_eV": null, "width_of_clear_window_above_plasmon_eV": 0.0, "reflectance_percent": {"450 nm": 30, "550 nm": 31, "633 nm": 35, "650 nm": 34}, "permittivity_at_633_nm": {"ε1": -0.47, "ε2": 5.6}, "interband_ε2": {"0.5 eV": 37, "0.75 eV": 24, "1 eV": 13, "1.25 eV": 8.9, "1.5 eV": 6.6, "2 eV": 5.4, "3 eV": 4.9, "5 eV": 2.0}, "plasmonic_quality_−ε1/ε2_at_633_nm": 0.08, "colour_CIELAB": {"L*": 63, "a*": 6, "b*": 2, "C*": 6}, "sunlight_absorbed_by_an_opaque_piece_percent": 53, "daylight_through_a_10_nm_film_percent": 61, "width_of_hyperbolic_range_eV": 0.0, "absorption_of_a_small_sphere_in_water_um2_per_um3": {"400 to 700 nm": 32, "700 to 1350 nm": 17}, "mean_interband_ε2_from_800_to_2500_nm": 16}, "structure": {"cell": {"a": 5.089, "c": 8.03}, "sites": [["Ca", "4b", 0, 0.5, 0.25], ["Ni", "4c", 0, 0, 0], ["O", "4a", 0, 0, 0.25], ["O", "8h", 0.1721, 0.6721, 0]], "relaxed_in": "r²SCAN+U (U = 2.4 eV on Ni)", "starting_structure": "a calculated one from the Alexandria database"}, "ground_state": {"method": "r²SCAN+U", "program": "dft", "energy_above_hull_meV_per_atom": 113, "magnetic_order": "ferrimagnetic"}, "notes_on_the_results": {"notes": ["The free electrons' plasma energy is 3.04 eV (2.9 across c and 3.4 along c). The plasmon is given for light polarised along c, where the crystal conducts best. That polarisation's ε₁ first rises through zero at 1.68 eV, but with an ε₂ of 3.6 that is too damped to count as a plasmon. With such a loss a zero counts only if its width is under a fifth of its energy, and this one's width is 0.97 eV. The lowest zero that is sharp, or has little loss, is the plasmon at 3.92 eV. By axis, the lowest plasmons are: none under 8 eV (a zero at 2.44 eV is too damped) across c and 3.92 eV (a zero at 1.68 eV is too damped) along c.", "Up to 8 eV, the mean ε₂ of the transitions between bands has local peaks of 6.0 at 2.6 eV, 2.6 at 4.9 eV and 2.7 at 6.4 eV. For light polarised along c, the ε₂ of the transitions between bands is already over 1 at 0.3 eV, the lowest energy that is looked at, so no onset is given. But it falls under 1 higher up. Counting only energies below 5 eV, it stays there longest from 4.08 eV, and that stretch ends at 4.70 eV. It is over 1 at the plasmon, so no clear window, in which it would stay under 1, opens there.", "At 633 nm, by axis, ε is −1.8 + 6.6i across c and 2.3 + 3.7i along c. Depending on the polarisation, it reflects 42% across c and 19% along c, a contrast of 24 points by the unrounded values.", "Between 0.5 and 5 eV, a small sphere of it in water absorbs with its most prominent peak at 3.31 eV, where its cross-section for each volume is 57 μm² per μm³ and ε is −1.6 + 3.2i for the polarisation that absorbs most. The sphere's plasmon needs ε₁ near −3.5 and a small ε₂.", "From 2.81 eV to 3.91 eV, ε₁ is negative for one polarisation and positive for another, and that is the widest of several such stretches. But to count as hyperbolic it has to be larger in size than ε₂ in both, and no such range is 0.05 eV wide. Within that stretch it comes nearest at 3.60 eV, where ε is 0.98 + 3.5i across c and −0.71 + 2.2i along c.", "The remaining notes are on the crystal's structure and ground state.", "Another structure of this formula, one from our own calculations in space group P6_322, lies 102 meV per atom below the crystal.", "The crystal comes out as a metal with its U, which suits insulators: a U favours moments, and an order of charges or orbitals that would open a gap can be missed."]}, "run_times": {"this_property": ["r²SCAN+U single point with independent-particle optics (10 atoms, 800 k-points, 400-point k-mesh for the optics, 103 bands, k·p interpolation between the k-points, spin-polarised): 2.7 min on 4 vCPUs (Intel Xeon)."]}}